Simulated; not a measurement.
{"formula": "In5GaCl8", "space_group": "F-43m", "property": "band gap", "method": {"name": "HSE06, without phonons or spin–orbit coupling, but for the values that name the coupling", "program": "dft", "known_error": "In our tests on 31 oxides and halides of Zn, Cd, Ga, In, Ge, Sn or Sb, HSE06's gap was nearly always narrower than the measured one, by 0.55 eV on average."}, "structure": {"cell": {"a": 12.394}, "sites": [["In", "4a", 0, 0, 0], ["In", "16e", 0.6235, 0.6235, 0.6235], ["Ga", "4c", 0.25, 0.25, 0.25], ["Cl", "16e", 0.3515, 0.3515, 0.3515], ["Cl", "16e", 0.8577, 0.8577, 0.8577]], "relaxed_in": "r²SCAN+rVV10", "starting_structure": "a calculated one from the Alexandria database"}, "values": {"band_gap_eV": 3.6, "gap_type": "indirect", "valence_top_at": "W", "conduction_bottom_at": "L", "least_direct_gap_eV": 3.75, "least_direct_gap_at": "L", "band_gap_with_spin_orbit_eV": 3.58}, "ground_state": {"method": "r²SCAN+rVV10", "program": "dft", "energy_above_hull_meV_per_atom": 71, "band_gap_eV": 3.08, "magnetic_order": "none"}, "notes_on_the_results": {"notes": ["The gap with spin–orbit coupling is HSE06's, less the 0.02 eV that the coupling takes from the gap in r²SCAN on this structure."]}, "run_times": {"this_property": ["HSE06 single point with band energies (14 atoms, 16 k-points, bands at 2 k-points): 28 s on 16 vCPUs (Intel Xeon).", "r²SCAN single point, 2 runs (14 atoms): 12 s (3×3×3 k-mesh) and 13 s (5×5×5 k-mesh) on 4 vCPUs (Intel Xeon).", "r²SCAN single point with band energies, 3 runs (14 atoms, 3×3×3 k-mesh): from 13 s (bands at 7 k-points) to 31 s (bands at 24 k-points) on 4 vCPUs (Intel Xeon), summing to 67 s.", "r²SCAN+SOC single point with band energies (14 atoms, 3×3×3 k-mesh, with a search for the band edges over many further k-points): 21 s on 16 vCPUs (AMD EPYC).", "Together these used 19 vCPU-minutes.", "Of these, the runs added for a study of the band edges with spin–orbit coupling (methods run: r²SCAN, r²SCAN+SOC) used 12 vCPU-minutes.", "A calculation may also rest on runs that weren't added for it."]}}